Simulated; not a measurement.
{"formula": "Ca2Si", "space_group": "Pnma", "property": "electronic permittivity and Born charges", "method": {"name": "HSE06 perturbation theory, with the ions held, on the structure from r²SCAN", "program": "dft", "known_error": "In our tests of HSE06 on 19 crystals without moments, the electronic permittivity was typically 2% from the measured one, and at worst 35% too low."}, "notes": ["The indices and the reflectance, at normal incidence, hold well below the gap and above the vibrations, and the polarisability is by Clausius and Mossotti's relation. A single permittivity is a mean over directions, and the single index and the reflectance follow from the mean electronic permittivity. The principal indices are listed lowest first, and the birefringence is their spread.", "Tensors have x along a and y in the plane of a and b, and a Born tensor is that of the atom at its site's listed position, with a row for each direction of the field. An element's sites are numbered in the structure's order.", "The structure's stability wasn't tested in HSE06."], "caution": "Some of these results are doubtful; see the notes after them.", "structure": {"cell": {"a": 7.619, "b": 4.815, "c": 9.007}, "sites": [["Ca", "4c", 0.0194, 0.25, 0.1776], ["Ca", "4c", 0.1537, 0.25, 0.5751], ["Si", "4c", 0.2534, 0.25, 0.8958]], "relaxed_in": "r²SCAN", "starting_structure": "a calculated one from the Materials Project"}, "values": {"electronic_permittivity": 12.2, "refractive_index": 3.49, "principal_refractive_indices": [3.401, 3.475, 3.58], "birefringence": 0.179, "reflectance_below_the_gap": 0.307, "electronic_polarisability_Å3_per_formula_unit": 15.5, "electronic_permittivity_tensor": [[12.8, 0, 0], [0, 11.6, 0], [0, 0, 12.1]], "born_charges_e": [{"site": "Ca1", "mean": 2.15, "tensor": [[1.96, 0, -0.01], [0, 2.31, 0], [0.05, 0, 2.17]]}, {"site": "Ca2", "mean": 1.72, "tensor": [[1.88, 0, -0.13], [0, 1.54, 0], [-0.09, 0, 1.72]]}, {"site": "Si", "mean": -3.86, "tensor": [[-3.85, 0, 0.07], [0, -3.85, 0], [-0.18, 0, -3.89]]}]}, "measured": ["Measured on Ca2Si (Pnma): refractive index 3.53 (film, transmission and reflection spectra)."], "ground_state": {"method": "r²SCAN", "program": "dft", "energy_above_hull_meV_per_atom": 0, "magnetic_order": "none"}, "notes_on_the_results": {"notes": ["Where the gap without exact exchange is narrow or closed, as it is here, HSE06's electronic permittivity can be far off.", "The remaining notes are on the crystal's structure and ground state.", "At its size, the gap in r²SCAN is typically 20 to 40% too narrow, by our tests, and can be under half the real one."]}, "run_times": {"this_property": ["HSE06 single point (12 atoms, 45 k-points): 21 s on 16 vCPUs (AMD EPYC).", "HSE06 DFPT permittivity and Born charges with their ground state (12 atoms, 45 k-points, 896-point k-mesh for the field's response in a reduced basis, 12-point k-mesh for the exact exchange in that response): 26 min on 32 vCPUs (AMD EPYC).", "Together these used 14 vCPU-hours."]}}